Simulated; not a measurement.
{"formula": "Ba3Zn2Sn3", "space_group": "Cmcm", "property": "optical response and colour of a metal", "method": {"name": "r²SCAN", "program": "dft", "known_error": "In our tests on 21 metals, its reflectance near 633 nm missed the measured one by 4 percentage points in the median, but by 19 to 28 in copper, TiN and AuAl₂, and in an earlier test by 38 in VN."}, "notes": ["The spectrum is that of independent particles, without local fields or spin–orbit coupling. The free electrons' damping isn't calculated, but taken as 0.1 eV. The transitions between bands are smeared by 0.1 eV, and their lifetimes, which would smooth peaks and dips, are left out.", "A reflectance is a flat surface's at normal incidence, and the colour is that of its mirror reflection in daylight. They and ε are means over polarisations. The film is free-standing and has that mean ε, and the sunlight is AM1.5G. The sphere is far smaller than the wavelength, and a value for a range is a mean over photon energy."], "caution": "Some of these results are doubtful; see the notes after them.", "structure": {"cell": {"a": 5.161, "b": 11.826, "c": 16.581}, "sites": [["Ba", "4c", 0, 0.1158, 0.25], ["Ba", "8f", 0, 0.4019, 0.1084], ["Zn", "8f", 0, 0.2918, 0.5944], ["Sn", "4c", 0, 0.8099, 0.25], ["Sn", "8f", 0, 0.1185, 0.033]], "relaxed_in": "r²SCAN", "starting_structure": "a guess, made by putting other elements into a known structure and scaling its cell"}, "values": {"unscreened_plasma_energy_of_free_electrons_eV": null, "polarisation_of_plasmon_and_onset": "none, as they are those of the mean ε", "lowest_plasmon_eV": null, "interband_onset_eV": null, "reflectance_percent": {"450 nm": 56, "550 nm": 55, "633 nm": 53, "650 nm": 53}, "permittivity_at_633_nm": {"ε1": 9.4, "ε2": 25}, "interband_ε2": {"0.5 eV": 6.3, "0.75 eV": 12, "1 eV": 18, "1.25 eV": 22, "1.5 eV": 22, "2 eV": 25, "3 eV": 15, "5 eV": 5.5}, "colour_CIELAB": {"L*": 79, "a*": -1, "b*": -2, "C*": 2}, "sunlight_absorbed_by_an_opaque_piece_percent": 47, "daylight_through_a_10_nm_film_percent": 18, "width_of_hyperbolic_range_eV": 0.0, "absorption_of_a_small_sphere_in_water_um2_per_um3": {"400 to 700 nm": 12, "700 to 1350 nm": 3.1}, "mean_interband_ε2_from_800_to_2500_nm": 17}, "ground_state": {"method": "r²SCAN", "program": "dft", "energy_above_hull_meV_per_atom": 59, "magnetic_order": "none"}, "notes_on_the_results": {"notes": ["In this method it is a semimetal, whose few free carriers depend on how the Fermi level is smeared. Their plasma energy comes out about 0.8 eV (1.2 along a, 0.5 along b and 0.6 along c), which is too rough to count as a value, and the plasmon gets none either.", "Up to 8 eV, the mean ε₂ of the transitions between bands has a local peak of 25 at 1.8 eV. It is already over 1 at 0.3 eV, the lowest energy that is looked at, so no onset is given.", "At 633 nm, depending on the polarisation, it reflects 50% along a, 55% along b and 54% along c, a contrast of 5 points.", "The absorption of a small sphere of it in water has no strong, clear peak between 0.5 and 5 eV, but rises to 99 μm² per μm³ by 5 eV. The sphere's plasmon needs ε₁ near −3.5 and a small ε₂.", "From 2.32 eV to 2.63 eV, ε₁ is negative for one polarisation and positive for another. But to count as hyperbolic it has to be larger in size than ε₂ in both, and no such range is 0.05 eV wide. Within that stretch it comes nearest at 2.48 eV, where ε is 2.5 + 21i along a, −1.0 + 25i along b and −2.5 + 21i along c."]}, "run_times": {"this_property": ["r²SCAN single point with independent-particle optics (16 atoms, 120 k-points, 60-point k-mesh for the optics, 263 bands, k·p interpolation between the k-points): 1.7 min on 16 vCPUs (Intel Xeon)."]}}